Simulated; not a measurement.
{"formula": "BaIrTeO6", "space_group": "P312", "property": "electric field gradients and quadrupole couplings", "method": {"name": "r²SCAN", "program": "dft", "known_error": "These runs use the DFT code's usual PAW data, as the ground state did."}, "notes": ["The gradients are for atoms at rest. Vzz is the tensor's principal value of largest size. A coupling is the size of eQVzz/h, for the isotope's tabulated quadrupole moment Q (Stone, IAEA, INDC(NDS)-0833, 2021).", "Spin–orbit coupling is left out, which can move the gradients at and beside Ir and Te. In our tests it moved some heavy elements' by next to nothing, and Bi's in Bi₂Se₃ by over half.", "The gradient at Ir depends on how its open d shell is filled, which spin–orbit coupling, left out here, can change. In our tests on four salts of Fe with nearly degenerate d orbitals, the splittings were mostly 1.6 to 3 times too large.", "The remaining notes are on the crystal's structure and ground state.", "The magnetic orders were compared without spin–orbit coupling, which is strong on Ir, and can change which is lowest.", "r²SCAN can choose the wrong magnetic order, or give one to a crystal that really has none."], "caution": "Some of these results are doubtful; see the notes after them.", "structure": {"cell": {"a": 5.282, "c": 5.788}, "sites": [["Ba", "1a", 0, 0, 0], ["Ir", "1d", "1/3", "2/3", 0.5], ["Te", "1f", "2/3", "1/3", 0.5], ["O", "6l", 0.3815, 0.0069, 0.6884]], "relaxed_in": "r²SCAN", "starting_structure": "a calculated one from the Alexandria database"}, "values": {"sites": {"Ba": {"Vzz_1e21_V_per_m2": -14.1, "asymmetry": 0.06, "isotope": "137Ba", "quadrupole_coupling_size_MHz": 80.7, "highest_NQR_line_MHz": 40.4}, "Ir": {"Vzz_1e21_V_per_m2": -31.0, "asymmetry": 0.44, "Vzz_axis": "at 81° to its shortest bond (to O)", "isotope": "191Ir", "quadrupole_coupling_size_MHz": 611, "highest_NQR_line_MHz": 315}, "Te": {"Vzz_1e21_V_per_m2": 8.06, "asymmetry": 0.3}, "O": {"Vzz_1e21_V_per_m2": -11.3, "asymmetry": 0.85, "isotope": "17O", "quadrupole_coupling_size_MHz": 6.99, "highest_NQR_line_MHz": 1.9}}}, "ground_state": {"method": "r²SCAN", "program": "dft", "energy_above_hull_meV_per_atom": 25, "magnetic_order": "ferromagnetic", "kind_of_order_is_decided_in_this_method": false}, "notes_on_the_results": {"notes": ["By Löwdin's projections in the DFT code, Ir's d orbitals hold 6.98 electrons, and dxy + dx²−y² − (dxz + dyz)/2 − dz² is −0.54, with z along the axis of Vzz. These counts move charge from anions to cations, so they compare only between sites with like neighbours, and to about 0.03 electron. A positive imbalance makes Vzz more positive, but uneven p orbitals, which aren't counted, often outweigh it.", "The gradient at Ir is less sure than the known error says.", "The gradients are those of the magnetic state, whose order, uneven filling of the orbitals or slight distortion can give a site a gradient or an asymmetry that the structure's symmetry forbids. Where it makes a site's atoms differ, the largest is given. Vzz runs from −11.3 to +8.4 at O. An NQR line leaves out the hyperfine field of that order, which would split it.", "Where the asymmetry is near 1, Vzz's sign and axis say little.", "The remaining notes are on the crystal's structure and ground state.", "The magnetic order is undecided, since an order that lay near or below parallel spins in rougher runs has no final run on this structure.", "A distortion to a lower symmetry strains the crystal by up to 0.9% and shifts atoms by up to 0.07 Å, which is averaged out in the structure that is given.", "Without a U, the gap in r²SCAN of a compound with moments on an open d shell can be several times too narrow.", "We don't give the band gap with spin–orbit coupling, which is in doubt."]}, "run_times": {"this_property": ["r²SCAN single point with electric field gradients (36 atoms, 75 k-points, spin-polarised): 2.3 min on 16 vCPUs (Intel Xeon).", "r²SCAN single point (36 atoms, 75 k-points, spin-polarised): 1.9 min on 16 vCPUs (AMD EPYC).", "Together these used 66 vCPU-minutes."]}}